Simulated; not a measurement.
{"formula": "Ca2C", "space_group": "P4/mmm", "property": "band gap", "method": {"name": "HSE06, without phonons or spin–orbit coupling", "program": "dft", "known_error": "In our tests HSE06 closed several narrow gaps, of up to 0.3 eV, and an optical one of 0.75 eV. A zero can also be false where the real crystal has a lower symmetry."}, "structure": {"cell": {"a": 3.743, "c": 12.15}, "sites": [["Ca", "1a", 0, 0, 0], ["Ca", "1b", 0, 0, 0.5], ["Ca", "2h", 0.5, 0.5, 0.2458], ["C", "2h", 0.5, 0.5, 0.447]], "relaxed_in": "r²SCAN", "starting_structure": "a calculated one from the Open Quantum Materials Database"}, "values": {"band_gap_eV": 0.0}, "ground_state": {"method": "r²SCAN", "program": "dft", "energy_above_hull_meV_per_atom": 87, "band_gap_eV": 0.0, "magnetic_order": "none"}, "run_times": {"this_property": ["HSE06 single point with band energies (6 atoms, 147 k-points, bands at 14 k-points): 20 s on 16 vCPUs (AMD EPYC)."]}}